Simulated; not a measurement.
{"material": "amorphous SiO₂/largely crystalline HfO₂ with an oxide layer of 75% Sr and 25% Lu", "family": "dipole layers between amorphous silica and largely crystalline hafnia", "design": {"dopant": "Sr", "codopant": "Lu", "share": 25}, "added_cations_1e14_per_cm2": {"Lu": 1.81, "Sr": 5.44}, "method": "Learned potentials made this structure. NEP89 quenched the two films, and PET-MAD relaxed them, and then, with every mass set to 25 u, melted the middle of the stack at 5000 K, held it at 3200 K for 4.5 ps, cooled it to 1400 K in 9 ps and then to 100 K, and relaxed it. r²SCAN at 500 eV (PAW, Γ point, dipole correction) then relaxed it for up to 12 steps, towards 0.12 eV/Å. Atoms tagged 0 stayed where the potentials put them, and those tagged 2 moved as one body. The undoped stacks' and crystalline oxides' values were calculated beforehand in the DFT code, with the same PAW files. A threshold shift is the vacuum step of a blank, which is the same stack with a layer of HfO₂, less this stack's.", "check_against_measurements": "This method missed its check: for six elements, differences between mean shifts were 0.32 V off, where 0.25 was allowed and predicting no change gives 0.44. That supports a large change's direction, and not its size. The other quantities are unchecked. No measured shift was compared for Lu. Measured with Sr alone, in other stacks: the most negative of five caps of unknown dose (Kirsch et al., Applied Physics Letters, 2008), whose shifts were 0.25 to 0.6 V in size (Sivasubramani et al., VLSI Symposium 2007).", "limits": "There is no silicon channel, gate metal or fixed charge, and the layer was put at the interface by hand. The potentials have no explicit long-range electrostatics. PET-MAD's energies favour large dipoles more than r²SCAN's do, so it probably exaggerates differences between layers. The slab's free faces can set its gap. The melt's height is fixed by an assumed volume for each oxide, which the added thickness mostly repeats.", "note": "This is one small glass. Its step scatters from glass to glass by 0.6 to 1.2 V, depending on the layer, so only the mean of many is a prediction. A state's shares are as the DFT code divides it among the atoms, and another division would give other shares.", "zero_of_the_shifts": "The blank only adds HfO₂ to HfO₂, which should shift nothing, yet its vacuum step lies 0.26 ± 0.05 V from that of the stack with no layer, for an unknown cause. So the zero of these shifts is unsure by about that much, and those from the blank were mostly more negative than the measured ones.", "threshold_shift_of_all_cells_V": {"mean": -1.041, "standard_error": 0.085, "cells": 128, "mean_from_the_stack_with_no_layer": -0.776}, "r2SCAN": {"vacuum_step_hafnia_less_silica_eV": 0.568, "slab_gap_eV": 3.581, "highest_filled_state_shares": {"Si": 0.0, "O": 0.95, "Hf": 0.05, "Sr": 0.0, "Lu": 0.0}, "lowest_empty_state_shares": {"Si": 0.22, "O": 0.7, "Hf": 0.01, "Sr": 0.06, "Lu": 0.01}, "threshold_shift_V": -1.419, "largest_force_left_eV_per_angstrom": 0.109, "dopants": {"Lu": {"effective_coordination_number": 5.07, "oxygen_bond_angstrom": 2.207, "share_of_its_oxygens_on_Si": 0.4, "share_of_its_oxygens_on_Hf": 0.6}, "Sr": {"effective_coordination_number": 4.88, "oxygen_bond_angstrom": 2.523, "share_of_its_oxygens_on_Si": 0.43, "share_of_its_oxygens_on_Hf": 0.64}}, "Si_O_Si_bridges": 44, "oxygens_on_one_Si": 8, "O_O_bonds": 0}, "structure_from_the_learned_potentials": {"cell_angstrom": [10.5, 10.5, 29.0], "elements": "Si O Si O O O O O O Si O O O O Si Si O Si O Si O O O O Si O Si Si O O Si O O Si Si Si O O O Si O Si O O O Si Si Si Si O O O O O O O O O O O Si Si O O Si O O Si O O O O O O O Hf Hf O O Hf O O O Hf O O Hf O Hf O O Hf O Hf O O Hf Hf O O Hf O O Hf O O O O Hf Hf Hf O O O O O Hf O Hf O O O O O O O O Hf Hf O O O Hf Hf Hf O O O O O O Hf Hf O Sr O Sr O Sr O Lu O O O Sr O Sr Sr O Lu O", "tags": "00010100001101010001111001111001111101100101001000011001000111011110001111212111112121212121211111221211212122221112212222211211122122121222122211111111111111111", "positions_angstrom": [[9.522, 5.212, 6.496], [1.116, 10.161, 7.707], [8.882, 2.516, 6.49], [2.358, 7.444, 12.622], [2.77, 6.05, 5.664], [5.976, 4.07, 13.231], [8.828, 3.955, 5.713], [6.67, 3.954, 9.062], [2.35, 8.626, 5.782], [1.227, 9.735, 6.117], [10.269, 8.275, 12.562], [7.856, 7.481, 12.984], [7.623, 1.512, 6.222], [4.495, 8.202, 10.22], [9.323, 7.994, 6.436], [3.381, 4.384, 9.233], [2.025, 3.406, 5.402], [4.542, 7.228, 8.947], [2.175, 1.933, 7.452], [2.813, 0.389, 11.313], [8.734, 1.42, 10.576], [0.191, 1.304, 9.184], [2.662, 1.897, 11.888], [5.944, 7.46, 8.128], [6.15, 8.318, 6.748], [4.228, 10.298, 11.748], [9.221, 7.005, 12.217], [10.023, 7.999, 9.585], [2.762, 0.552, 9.69], [8.635, 5.38, 7.864], [1.447, 2.0, 5.995], [6.583, 1.348, 13.454], [6.145, 2.372, 11.083], [6.492, 7.874, 13.864], [9.247, 2.864, 11.234], [1.865, 3.301, 11.705], [1.71, 0.561, 5.274], [4.272, 3.082, 9.469], [5.84, 6.662, 14.726], [3.375, 7.465, 6.232], [9.518, 6.581, 5.654], [6.641, 2.759, 12.617], [7.717, 8.217, 6.328], [4.232, 5.74, 9.634], [3.365, 7.484, 7.858], [2.111, 4.739, 6.378], [1.303, 8.308, 11.842], [8.258, 4.146, 8.839], [6.875, 0.624, 7.389], [3.033, 4.495, 7.673], [9.944, 7.774, 7.942], [6.879, 9.289, 14.543], [0.268, 2.909, 11.791], [5.924, 9.937, 6.841], [8.842, 2.826, 8.087], [9.603, 9.533, 9.987], [4.935, 7.755, 5.777], [0.576, 4.932, 6.876], [10.242, 9.147, 5.748], [1.011, 7.84, 10.256], [9.261, 0.468, 9.332], [5.81, 2.656, 9.534], [5.98, 1.523, 8.381], [9.072, 7.06, 10.563], [5.277, 9.105, 11.355], [9.028, 4.12, 10.248], [6.695, 9.619, 10.97], [1.67, 0.915, 8.604], [10.326, 1.927, 6.118], [8.086, 10.448, 8.234], [2.172, 4.121, 10.307], [1.606, 9.936, 11.813], [10.082, 3.738, 17.711], [1.525, 8.828, 19.582], [1.363, 4.699, 23.721], [1.278, 10.276, 18.264], [8.368, 6.144, 22.191], [10.251, 1.21, 17.952], [4.801, 0.04, 16.199], [10.327, 7.589, 19.633], [8.488, 1.027, 19.997], [4.847, 1.048, 20.024], [6.611, 2.308, 21.715], [10.216, 2.548, 19.644], [1.356, 2.255, 23.659], [10.396, 6.382, 18.036], [3.112, 3.551, 23.298], [1.298, 1.146, 20.048], [6.613, 3.558, 23.302], [8.461, 3.643, 19.783], [4.866, 9.949, 23.718], [3.058, 2.55, 19.476], [10.11, 7.551, 21.7], [4.995, 0.03, 18.303], [6.767, 9.434, 18.255], [8.557, 6.442, 19.887], [3.118, 7.364, 19.583], [6.437, 0.91, 15.429], [6.616, 10.278, 21.905], [8.369, 9.956, 23.716], [6.514, 2.871, 19.489], [3.116, 5.022, 21.906], [8.042, 6.217, 16.687], [8.306, 0.133, 18.249], [10.113, 10.277, 21.894], [1.466, 9.315, 16.57], [3.111, 2.301, 21.71], [1.387, 6.32, 20.095], [4.866, 0.892, 22.196], [10.116, 8.804, 23.284], [1.364, 0.889, 22.183], [10.105, 2.305, 21.704], [1.059, 5.441, 15.783], [5.72, 2.708, 15.655], [9.674, 9.112, 18.389], [8.364, 2.263, 23.667], [4.866, 6.14, 22.194], [2.818, 3.498, 17.575], [3.118, 8.803, 23.288], [6.626, 7.556, 21.709], [3.12, 7.549, 21.705], [3.118, 10.274, 21.897], [4.86, 4.701, 23.726], [0.769, 2.43, 15.109], [2.858, 6.492, 17.764], [1.366, 7.508, 23.654], [4.681, 6.338, 20.133], [1.546, 5.013, 17.719], [8.657, 5.134, 18.26], [8.376, 7.512, 23.666], [6.615, 5.028, 21.912], [8.374, 0.765, 16.159], [8.364, 0.896, 22.189], [1.365, 6.135, 22.187], [9.716, 2.361, 16.217], [4.859, 2.258, 23.672], [3.023, 0.897, 18.075], [4.871, 7.508, 23.664], [8.365, 4.706, 23.723], [10.115, 5.022, 21.902], [6.59, 1.461, 18.011], [6.621, 8.806, 23.294], [10.112, 3.552, 23.294], [1.367, 9.949, 23.709], [6.44, 7.28, 19.065], [4.725, 3.594, 19.645], [3.234, 2.119, 15.763], [5.335, 8.092, 12.678], [10.02, 7.602, 16.027], [8.748, 3.756, 15.24], [0.337, 4.403, 14.142], [1.346, 3.721, 19.613], [8.296, 2.954, 12.516], [6.837, 4.283, 17.905], [8.297, 10.179, 12.483], [2.202, 4.22, 12.97], [4.152, 5.84, 12.577], [3.538, 8.183, 16.104], [9.774, 5.691, 12.885], [6.798, 4.655, 15.57], [4.206, 8.712, 18.508]]}, "structure_after_r2SCAN": {"cell_angstrom": [10.5, 10.5, 29.0], "elements": "Si O Si O O O O O O Si O O O O Si Si O Si O Si O O O O Si O Si Si O O Si O O Si Si Si O O O Si O Si O O O Si Si Si Si O O O O O O O O O O O Si Si O O Si O O Si O O O O O O O Hf Hf O O Hf O O O Hf O O Hf O Hf O O Hf O Hf O O Hf Hf O O Hf O O Hf O O O O Hf Hf Hf O O O O O Hf O Hf O O O O O O O O Hf Hf O O O Hf Hf Hf O O O O O O Hf Hf O Sr O Sr O Sr O Lu O O O Sr O Sr Sr O Lu O", "tags": "00010100001101010001111001111001111101100101001000011001000111011110001111212111112121212121211111221211212122221112212222211211122122121222122211111111111111111", "positions_angstrom": [[9.522, 5.212, 6.496], [1.116, 10.161, 7.707], [8.882, 2.516, 6.49], [2.217, 7.487, 12.771], [2.77, 6.05, 5.664], [5.912, 4.115, 13.054], [8.828, 3.955, 5.713], [6.67, 3.954, 9.062], [2.35, 8.626, 5.782], [1.227, 9.735, 6.117], [10.112, 8.272, 12.543], [7.731, 7.399, 13.009], [7.623, 1.512, 6.222], [4.427, 8.322, 10.095], [9.323, 7.994, 6.436], [3.377, 4.393, 9.237], [2.025, 3.406, 5.402], [4.542, 7.228, 8.947], [2.175, 1.933, 7.452], [2.766, 0.351, 11.318], [8.698, 1.414, 10.541], [0.188, 1.314, 9.166], [2.616, 1.86, 11.894], [5.944, 7.46, 8.128], [6.15, 8.318, 6.748], [4.18, 10.276, 11.772], [9.056, 7.017, 12.133], [9.975, 7.997, 9.588], [2.748, 0.533, 9.694], [8.635, 5.38, 7.864], [1.447, 2.0, 5.995], [6.508, 1.384, 13.349], [6.132, 2.337, 11.022], [6.271, 7.808, 13.744], [9.214, 2.848, 11.181], [1.823, 3.265, 11.699], [1.71, 0.561, 5.274], [4.262, 3.088, 9.427], [5.502, 6.606, 14.526], [3.375, 7.465, 6.232], [9.518, 6.581, 5.654], [6.602, 2.778, 12.537], [7.717, 8.217, 6.328], [4.226, 5.756, 9.645], [3.365, 7.484, 7.858], [2.111, 4.739, 6.378], [1.178, 8.293, 11.902], [8.258, 4.146, 8.839], [6.875, 0.624, 7.389], [3.033, 4.495, 7.673], [9.944, 7.774, 7.942], [6.601, 9.232, 14.391], [0.238, 2.862, 11.701], [5.924, 9.937, 6.841], [8.842, 2.826, 8.087], [9.649, 9.548, 9.96], [4.935, 7.755, 5.777], [0.576, 4.932, 6.876], [10.242, 9.147, 5.748], [0.925, 7.756, 10.328], [9.261, 0.466, 9.329], [5.795, 2.662, 9.505], [5.98, 1.523, 8.381], [8.903, 7.132, 10.487], [5.237, 9.119, 11.285], [9.044, 4.133, 10.224], [6.673, 9.639, 10.973], [1.67, 0.915, 8.604], [10.326, 1.927, 6.118], [8.086, 10.448, 8.234], [2.189, 4.124, 10.329], [1.544, 9.907, 11.802], [9.74, 3.593, 17.414], [1.127, 8.656, 19.17], [0.974, 4.523, 23.308], [0.877, 10.127, 17.883], [7.98, 5.968, 21.778], [9.864, 1.058, 17.58], [4.35, -0.054, 15.786], [9.936, 7.437, 19.245], [8.021, 0.874, 19.562], [4.511, 0.876, 19.594], [6.223, 2.132, 21.302], [9.844, 2.391, 19.267], [0.968, 2.08, 23.245], [9.956, 6.224, 17.668], [2.723, 3.376, 22.884], [0.905, 0.966, 19.647], [6.224, 3.382, 22.888], [8.072, 3.469, 19.432], [4.478, 9.774, 23.304], [2.681, 2.385, 19.09], [9.721, 7.375, 21.287], [4.565, -0.149, 17.877], [6.36, 9.297, 17.822], [8.16, 6.277, 19.532], [2.754, 7.221, 19.174], [6.008, 0.928, 15.275], [6.228, 10.102, 21.491], [7.98, 9.78, 23.302], [6.133, 2.641, 19.115], [2.728, 4.846, 21.492], [7.528, 6.164, 16.498], [7.92, -0.041, 17.826], [9.724, 10.102, 21.48], [1.008, 9.174, 16.174], [2.722, 2.125, 21.296], [1.016, 6.132, 19.628], [4.478, 0.717, 21.782], [9.727, 8.629, 22.87], [0.975, 0.714, 21.769], [9.716, 2.129, 21.29], [0.667, 5.346, 15.539], [5.184, 2.683, 15.314], [9.26, 8.949, 18.014], [7.976, 2.087, 23.254], [4.478, 5.965, 21.781], [2.381, 3.355, 17.224], [2.729, 8.628, 22.874], [6.238, 7.38, 21.296], [2.731, 7.374, 21.292], [2.729, 10.098, 21.484], [4.472, 4.526, 23.312], [0.323, 2.248, 14.726], [2.509, 6.342, 17.362], [0.977, 7.332, 23.24], [4.306, 6.189, 19.711], [1.161, 4.903, 17.509], [8.265, 4.958, 17.951], [7.987, 7.336, 23.252], [6.226, 4.853, 21.498], [8.037, 0.672, 15.779], [7.975, 0.721, 21.776], [0.976, 5.96, 21.774], [9.326, 2.254, 15.907], [4.47, 2.083, 23.258], [2.612, 0.739, 17.684], [4.482, 7.333, 23.25], [7.977, 4.531, 23.309], [9.726, 4.847, 21.488], [6.176, 1.3, 17.497], [6.232, 8.63, 22.88], [9.723, 3.376, 22.88], [0.978, 9.774, 23.295], [6.065, 7.14, 18.622], [4.362, 3.403, 19.25], [2.778, 2.005, 15.378], [5.234, 7.966, 12.46], [9.585, 7.462, 15.704], [8.372, 3.74, 15.046], [0.018, 4.293, 13.943], [0.979, 3.551, 19.313], [8.264, 2.973, 12.454], [6.473, 4.052, 17.551], [8.178, 10.225, 12.62], [2.079, 4.162, 12.989], [3.997, 5.778, 12.559], [3.025, 8.028, 15.618], [9.653, 5.664, 12.644], [6.391, 4.59, 15.372], [3.8, 8.557, 18.074]]}, "run_times": ["melt and quench of 2 cells with the learned potential PET-MAD, 64 runs (161 atoms): 2,335 to 5,266 s each on 4 vCPUs (AMD EPYC, Intel Xeon).", "r²SCAN relaxation, 128 runs (161 atoms): 110 to 1,275 s each on 16 vCPUs (AMD EPYC, Intel Xeon).", "HSE06 single point, 4 runs (161 atoms): 382 to 676 s each on 16 vCPUs (AMD EPYC)."]}